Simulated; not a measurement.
{"series": "Wet etching of Si(C₃H₇)(OH)₂–OSiH₃, with 3 further water molecules", "what_changes": "the etchant", "about": "These values are gathered from the members' own records, and the series may have further members that aren't given here. A pair of members is compared in the methods that have both. The methods disagree on it if two put it in opposite orders, each by more than any stated margin, and it's otherwise too close to tell if one is within that margin. Signs are counted likewise. A percentage is null where the mean size is within the margin. Agreement between methods doesn't show that they're right.", "quantities": [{"quantity": "the free-energy barrier at 25 °C, in kJ/mol, as the largest rise from the separate reactants, their complex or an intermediate", "methods_and_checks": ["Each cluster is a free molecule, whose name gives the bond that breaks after a dash, or as atoms 1 and 2 of its SMILES, and one step's rate isn't a film's etch rate. The functionals' values are def2-TZVPD single points by PySCF 2.15.1, in SMD water unless another continuum is named, on B3LYP-D4's structures, which a learned potential proposed, and with B3LYP-D4's vibrations. Any CCSD(T) is Psi4 1.11's DLPNO, with MP2's correction to the basis limit and ωB97M-V's solvation. The separate reactants are the cluster alone, and the etchant with its waters, each at 1 mol/L but for water, which is pure. Every method's barrier is along the path whose top is the lowest found by ωB97M-V, though it may start from a minimum beside that path, and every method's highest free energy is on that same path, which needn't be the lowest by the other methods. These calculations missed their check against measurements. ωB97M-V's barriers are 13 kJ/mol (17%) off on average for molecules in water, and order 49 of 53 clearly different pairs rightly, but its differences are about as far off as the measured ones are large. Against films' etch rates it's 27 kJ/mol (30%) off for Si, Ge and their compounds, and 44 (54%) too low for metals' oxides. It orders only 24 of 35 clear pairs of films rightly, and wrongly makes nitride faster than silica in dilute HF, and Ge slower than Si in H₂O₂.", {"for": ["OH⁻", "H₃O⁺ (hydrolysis)", "water, helped by H₃PO₄"], "about": "Water's own path also runs in such a bath, so a barrier above water's doesn't mean that this etchant slows the step."}, {"for": ["H₃O⁺ (hydrolysis)"], "about": "H₃O⁺ has to stay beside the bond, and one of its own few waters attacks, so its barrier is probably higher than in a bath. "}, {"for": ["HF with H₃O⁺"], "about": "The etchant's parts start together, and the cost of bringing them together from a dilute bath is left out."}], "members": [{"member": "water", "note": "Associative.", "ωB97M-V": 114.6, "PBE0-D3(BJ)": 109.9, "r²SCAN-D4": 99.8, "LC-ωPBE-D3(BJ)": 112.4, "ωB97M-V in C-PCM": 127.9}, {"member": "OH⁻", "note": "Associative.", "ωB97M-V": 60.2, "PBE0-D3(BJ)": 66.9, "r²SCAN-D4": 60.9, "LC-ωPBE-D3(BJ)": 66.6, "ωB97M-V in C-PCM": 53.1}, {"member": "H₃O⁺ (hydrolysis)", "note": "Associative.", "PBE0-D3(BJ)": 90.7, "r²SCAN-D4": 88.9, "LC-ωPBE-D3(BJ)": 91.1}, {"member": "HF", "note": "Associative.", "ωB97M-V": 64.6, "PBE0-D3(BJ)": 67.2, "r²SCAN-D4": 59.5, "LC-ωPBE-D3(BJ)": 68.7, "ωB97M-V in C-PCM": 74.1}, {"member": "F⁻", "note": "Associative.", "ωB97M-V": 65.8, "PBE0-D3(BJ)": 70.7, "r²SCAN-D4": 59.9, "LC-ωPBE-D3(BJ)": 77.0, "ωB97M-V in C-PCM": 62.8}, {"member": "HF₂⁻", "note": "Associative. Its record lists a doubt.", "ωB97M-V": 71.9, "PBE0-D3(BJ)": 74.3, "r²SCAN-D4": 61.4, "LC-ωPBE-D3(BJ)": 81.2, "ωB97M-V in C-PCM": 68.1}, {"member": "HF with H₃O⁺", "note": "Associative. Its zero leaves out the coming together of HF and H₃O⁺ from a dilute bath, whose free energy is +21 kJ/mol by ωB97M-V at 1 mol/L, from three waters round each.", "ωB97M-V": 67.7, "PBE0-D3(BJ)": 71.5, "r²SCAN-D4": 66.6, "LC-ωPBE-D3(BJ)": 72.3, "ωB97M-V in C-PCM": 65.2}, {"member": "water, helped by H₃PO₄", "note": "Associative.", "ωB97M-V": 92.6, "PBE0-D3(BJ)": 91.4, "r²SCAN-D4": 86.5, "LC-ωPBE-D3(BJ)": 90.0, "ωB97M-V in C-PCM": 93.7}]}, {"quantity": "the path's highest free energy above the separate reactants at 25 °C, in kJ/mol", "methods_and_checks": ["Each cluster is a free molecule, whose name gives the bond that breaks after a dash, or as atoms 1 and 2 of its SMILES, and one step's rate isn't a film's etch rate. The functionals' values are def2-TZVPD single points by PySCF 2.15.1, in SMD water unless another continuum is named, on B3LYP-D4's structures, which a learned potential proposed, and with B3LYP-D4's vibrations. Any CCSD(T) is Psi4 1.11's DLPNO, with MP2's correction to the basis limit and ωB97M-V's solvation. The separate reactants are the cluster alone, and the etchant with its waters, each at 1 mol/L but for water, which is pure. Every method's barrier is along the path whose top is the lowest found by ωB97M-V, though it may start from a minimum beside that path, and every method's highest free energy is on that same path, which needn't be the lowest by the other methods. These calculations missed their check against measurements. ωB97M-V's barriers are 13 kJ/mol (17%) off on average for molecules in water, and order 49 of 53 clearly different pairs rightly, but its differences are about as far off as the measured ones are large. Against films' etch rates it's 27 kJ/mol (30%) off for Si, Ge and their compounds, and 44 (54%) too low for metals' oxides. It orders only 24 of 35 clear pairs of films rightly, and wrongly makes nitride faster than silica in dilute HF, and Ge slower than Si in H₂O₂.", {"for": ["OH⁻", "H₃O⁺ (hydrolysis)", "water, helped by H₃PO₄"], "about": "Water's own path also runs in such a bath, so a barrier above water's doesn't mean that this etchant slows the step."}, {"for": ["H₃O⁺ (hydrolysis)"], "about": "H₃O⁺ has to stay beside the bond, and one of its own few waters attacks, so its barrier is probably higher than in a bath. "}, {"for": ["HF with H₃O⁺"], "about": "The etchant's parts start together, and the cost of bringing them together from a dilute bath is left out."}], "members": [{"member": "water", "ωB97M-V": 114.6, "PBE0-D3(BJ)": 109.9, "r²SCAN-D4": 99.8, "LC-ωPBE-D3(BJ)": 112.4, "ωB97M-V in C-PCM": 127.9}, {"member": "OH⁻", "ωB97M-V": 49.2, "PBE0-D3(BJ)": 55.3, "r²SCAN-D4": 46.5, "LC-ωPBE-D3(BJ)": 58.6, "ωB97M-V in C-PCM": 43.3}, {"member": "H₃O⁺ (hydrolysis)", "PBE0-D3(BJ)": 90.7, "r²SCAN-D4": 88.9, "LC-ωPBE-D3(BJ)": 91.1}, {"member": "HF", "ωB97M-V": 64.6, "PBE0-D3(BJ)": 67.2, "r²SCAN-D4": 59.5, "LC-ωPBE-D3(BJ)": 68.7, "ωB97M-V in C-PCM": 74.1}, {"member": "F⁻", "ωB97M-V": 65.8, "PBE0-D3(BJ)": 70.7, "r²SCAN-D4": 59.9, "LC-ωPBE-D3(BJ)": 77.0, "ωB97M-V in C-PCM": 62.8}, {"member": "HF₂⁻", "ωB97M-V": 71.9, "PBE0-D3(BJ)": 74.3, "r²SCAN-D4": 61.4, "LC-ωPBE-D3(BJ)": 81.2, "ωB97M-V in C-PCM": 68.1}, {"member": "HF with H₃O⁺", "ωB97M-V": 67.7, "PBE0-D3(BJ)": 71.5, "r²SCAN-D4": 66.6, "LC-ωPBE-D3(BJ)": 72.3, "ωB97M-V in C-PCM": 65.2}, {"member": "water, helped by H₃PO₄", "ωB97M-V": 92.6, "PBE0-D3(BJ)": 91.4, "r²SCAN-D4": 86.5, "LC-ωPBE-D3(BJ)": 90.0, "ωB97M-V in C-PCM": 93.7}]}, {"quantity": "the free energy of the whole reaction with the neutral reagent, between separate molecules with no explicit water at 25 °C, in kJ/mol", "methods_and_checks": ["Each cluster is a free molecule, whose name gives the bond that breaks after a dash, or as atoms 1 and 2 of its SMILES, and one step's rate isn't a film's etch rate. The functionals' values are def2-TZVPD single points by PySCF 2.15.1, in SMD water unless another continuum is named, on B3LYP-D4's structures, which a learned potential proposed, and with B3LYP-D4's vibrations. Any CCSD(T) is Psi4 1.11's DLPNO, with MP2's correction to the basis limit and ωB97M-V's solvation. The separate reactants are the cluster alone, and the etchant with its waters, each at 1 mol/L but for water, which is pure.", "Against eight measured equilibria, ωB97M-V's net reactions are 28 kJ/mol (109%) too favourable for the four in which HF replaces a borate's OH, and 6 (47%) off on average for the rest.", {"for": ["HF"], "about": "Against the NBS tables (Wagman et al., J. Phys. Chem. Ref. Data 11, Suppl. 2, 1982), ωB97M-V in SMD hydrates a lone HF 14 kJ/mol (43%) too weakly, and a water 4 kJ/mol (16%) too strongly, which by itself makes the side with HF too high."}], "members": [{"member": "water", "ωB97M-V": 6.8, "PBE0-D3(BJ)": 7.2, "r²SCAN-D4": 5.8, "LC-ωPBE-D3(BJ)": 9.1, "CCSD(T)": 8.6, "ωB97M-V in C-PCM": 7.3}, {"member": "HF", "ωB97M-V": -32.7, "PBE0-D3(BJ)": -30.7, "r²SCAN-D4": -35.3, "LC-ωPBE-D3(BJ)": -29.3, "CCSD(T)": -30.7, "ωB97M-V in C-PCM": -29.7}], "agreement": {"margin": 4.0, "all methods": {"on_each_member's_sign": {"agree": 2, "disagree": 0}, "on_each_pair's_order": {"agree": 1, "disagree": 0}}, "PBE0-D3(BJ) against ωB97M-V": {"on_each_member's_sign": {"agree": 2, "disagree": 0}, "on_each_pair's_order": {"agree": 1, "disagree": 0}, "mean_difference": 1.2, "mean_absolute_difference_as_percent_of_the_mean_size": 6.1, "mean_absolute_difference_in_changes_between_members_as_percent_of_their_mean_size": 4.1}, "r²SCAN-D4 against ωB97M-V": {"on_each_member's_sign": {"agree": 2, "disagree": 0}, "on_each_pair's_order": {"agree": 1, "disagree": 0}, "mean_difference": -1.8, "mean_absolute_difference_as_percent_of_the_mean_size": 9.1, "mean_absolute_difference_in_changes_between_members_as_percent_of_their_mean_size": 4.1}, "LC-ωPBE-D3(BJ) against ωB97M-V": {"on_each_member's_sign": {"agree": 2, "disagree": 0}, "on_each_pair's_order": {"agree": 1, "disagree": 0}, "mean_difference": 2.85, "mean_absolute_difference_as_percent_of_the_mean_size": 14.4, "mean_absolute_difference_in_changes_between_members_as_percent_of_their_mean_size": 2.8}, "CCSD(T) against ωB97M-V": {"on_each_member's_sign": {"agree": 2, "disagree": 0}, "on_each_pair's_order": {"agree": 1, "disagree": 0}, "mean_difference": 1.9, "mean_absolute_difference_as_percent_of_the_mean_size": 9.6, "mean_absolute_difference_in_changes_between_members_as_percent_of_their_mean_size": 0.5}, "ωB97M-V in C-PCM against ωB97M-V": {"on_each_member's_sign": {"agree": 2, "disagree": 0}, "on_each_pair's_order": {"agree": 1, "disagree": 0}, "mean_difference": 1.75, "mean_absolute_difference_as_percent_of_the_mean_size": 8.9, "mean_absolute_difference_in_changes_between_members_as_percent_of_their_mean_size": 6.3}}}]}